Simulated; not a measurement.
{"formula": "CaZnOS", "space_group": "P6_3mc", "property": "relaxed structure and ground state", "method": {"name": "PBE", "program": "VASP 6.6.1", "in_general": "The crystal is relaxed with density functional theory in VASP, a plane-wave PAW code, using PBE, a GGA functional, with spin. DFT starts from a learned potential's guess (PET-MAD or PET-OMat) where that lies near the starting structure, and from the starting structure too where the guess goes far. A few collinear magnetic orders are tried wherever a moment survives, and the relaxation keeps the starting symmetry unless such an order lowers it. All this is at 0 K, for perfectly ordered crystals, without zero-point energy, spin–orbit coupling, a Hubbard U or long-range dispersion forces. VASP gives the energies, forces and stresses, and our own optimiser moves the atoms and the cell, with the stress corrected for the finite cutoff."}, "values": {"volume_Å3_per_atom": 17.72, "density_g_per_cm3": 3.6, "formation_energy_eV_per_atom": -1.876, "band_gap_eV": 2.69, "least_direct_gap_eV": 2.69, "magnetic_order": "none"}, "structure": {"cell": {"a": 3.775, "c": 11.487}, "sites": [["Ca", "2b", "1/3", "2/3", 0], ["Zn", "2a", 0, 0, 0.2281], ["O", "2a", 0, 0, 0.0605], ["S", "2b", "1/3", "2/3", 0.3104]], "relaxed_in": "PBE", "starting_structure": "a calculated one from the Materials Project", "before_relaxation": {"space_group": "P6_3mc", "cell": {"a": 3.779, "c": 11.515}, "sites": [["Ca", "2b", "1/3", "2/3", 0], ["Zn", "2a", 0, 0, 0.2287], ["O", "2a", 0, 0, 0.0609], ["S", "2b", "1/3", "2/3", 0.3107]]}}, "notes_on_the_results": {"notes": ["Relaxed CaZnOS: space group P6_3mc, 8 atoms in the primitive cell, 17.72 Å³ per atom, 3.60 g/cm³", "Neighbours: Ca has 3 O at 2.29 Å and 3 S at 3.08 Å [CaO₃S₃ octahedron, angles 76 to 111°; 1 more S at 3.57 Å]. Zn has 1 O at 1.93 Å and 3 S at 2.38 Å [ZnOS₃ tetrahedron, angles 105 to 113°]. O has 1 Zn at 1.93 Å and 3 Ca at 2.29 Å. S has 3 Zn at 2.38 Å and 3 Ca at 3.08 Å. The shortest Ca–Zn distance is 3.41 Å, Ca–Ca 3.77 Å and Zn–Zn 3.77 Å.", "Formation energy: −1.876 eV per atom, from fcc Ca (space group Fm-3m), hcp Zn (space group P6_3/mmc), O₂ molecules and orthorhombic S₈ (space group Fddd).", "Magnetism: no moments survive from a start with parallel spins.", "Band gap (PBE): 2.69 eV, direct, at Γ."]}, "run_times": {"this_calculation": ["VASP, PBE single point, 2 runs (8 atoms): 31 s (50 k-points, spin-polarised, light settings) and 31 s (192 k-points) on 16 vCPUs (AMD EPYC).", "The learned potential PET-OMat, finite-difference Hessian to precondition DFT's relaxation (8 atoms): 10 s on 4 vCPUs (Intel Xeon).", "VASP, PBE relaxation (8 atoms, 50 k-points, 3 steps): 40 s on 16 vCPUs (AMD EPYC).", "VASP, PBE single point with band energies (8 atoms, 72 k-points, bands at 66 k-points): 53 s on 16 vCPUs (AMD EPYC).", "Together these used 42 vCPU-minutes."]}}